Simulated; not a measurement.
{"formula": "Y", "space_group": "P6_3/mmc", "property": "sound speeds, the Debye temperature, and rough estimates of the thermal conductivity", "method": {"name": "Christoffel's equation for sound, starting from the crystal as relaxed in rVV10", "program": "VASP 6.6.1", "run_in": "rVV10", "by_quantity": ["Debye temperature, longitudinal speed of sound, transverse speed of sound: rVV10, from the elastic constants"], "in_general": "The elastic constants, from strained cells in the ground state's own method, give the speeds and the Debye temperature. Cahill's model gives the conductivity of a glass, and Slack's formula a rough one for the crystal, with no scattering calculated and the anharmonicity guessed from Poisson's ratio. In our test on 51 measured crystals, with r²SCAN's elastic constants, Slack's was typically off by a factor of 2.6, either way. The ground state's own program gives the stresses. Our own scripts fit the elastic constants to them, and apply the published formulas."}, "structure": {"cell": {"a": 3.647, "c": 5.675}, "sites": [["Y", "2c", "1/3", "2/3", 0.25]], "relaxed_in": "rVV10", "starting_structure": "a measured one from the Crystallography Open Database"}, "values": {"longitudinal_sound_speed_of_a_polycrystal_in_km/s": 4.2, "shear_sound_speed_of_a_polycrystal_in_km/s": 2.46, "Debye_mean_of_the_sound_speeds_in_km/s": 2.73, "highest_sound_speed_in_any_direction_in_km/s": 4.29, "lowest_sound_speed_in_any_direction_in_km/s": 2.36, "acoustic_impedance_of_a_polycrystal_in_MRayl": 19.0, "Debye_temperature_from_the_elastic_constants_in_K": 254, "least_lattice_thermal_conductivity_at_300_K_by_Cahill's_model_in_W/(m_K)": 0.47, "lattice_thermal_conductivity_at_300_K_by_Slack's_formula_in_W/(m_K)": null}, "notes_on_the_results": {"notes": ["Sound, from the elastic constants by VASP's rVV10: in a polycrystal 4.20 km/s lengthwise and 2.46 in shear, from a bulk modulus of 43.0 GPa, a shear modulus of 27.4 GPa and a density of 4.52 g/cm³. Its acoustic impedance is 19.0 MRayl.", "The three waves' speeds in km/s are 4.24, 2.52 and 2.36 along a; 4.29, 2.36 and 2.36 along c. Over all directions they range from 2.36 to 4.29.", "Debye temperature: 254 K, from a mean speed of 2.73 km/s, which is over the single crystal's directions and weights the slowest waves most.", "Cahill's model gives 0.47 W/(m K) at 300 K for the conductivity that its lattice would have as a glass, which is roughly the least that it could have.", "In rVV10 it is a metal, whose electrons carry and scatter heat, so Slack's estimate is left out."]}, "run_times": {"this_calculation": ["The learned potential PET-OMat, finite-difference Hessian to precondition DFT's relaxation, 4 runs (2 atoms): 1 to 10 s each on 4 vCPUs (AMD EPYC), summing to 22 s.", "VASP, rVV10 relaxation in a fixed cell for the elastic constants, 4 runs (2 atoms, 7,260 k-points): from 98 s (1 step) to 27 min (5 steps) on 16 vCPUs, summing to 50 min.", "Together these used 13 vCPU-hours."]}}